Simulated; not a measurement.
{"formula": "BaInMoF6", "space_group": "P-3", "property": "dielectric response", "method": {"name": "r²SCAN+U (U = 2.7 eV on Mo) finite displacements for the vibrations and the Born charges, by forces and Berry phases, and HSE06 perturbation theory for the electronic permittivity, at 0 K, in its magnetic order", "program": "dft", "known_error": "In our tests of this method on magnetic insulators in which HSE06 gave a value, most of them with a U, the electronic permittivity was typically 5% from the measured one (12 crystals, whose mean errors reached 10%), and the static one typically 7% (15, many measured at room temperature, whose mean errors reached 21%), but no tested crystal had a moment on a 4d or 5d metal."}, "notes": ["Perturbation theory here doesn't take r²SCAN with spin, so the electronic permittivity is HSE06's, on the same structure.", "The indices and the reflectance, at normal incidence, hold well below the gap and above the vibrations, and the polarisability is by Clausius and Mossotti's relation. A single permittivity is a mean over directions, and the single index and the reflectance follow from the mean electronic permittivity. The principal indices are listed lowest first, and the birefringence is their spread.", "Tensors have x along a and y in the plane of a and b, and a Born tensor is that of the atom at its site's listed position, with a row for each direction of the field. An element's sites are numbered in the structure's order.", "The listed frequencies are harmonic, at Γ and transverse, with each degenerate set given once, and a negative one is imaginary. Stability away from Γ wasn't calculated.", "The remaining notes are on the crystal's structure and ground state.", "The gap in r²SCAN+U may be too narrow, but a U on Mo or W can also open a gap in a crystal that is really a metal.", "r²SCAN+U can choose the wrong magnetic order, or give one to a crystal that really has none."], "caution": "The crystal's structure or ground state is in some doubt; see the notes after the results.", "values": {"static_permittivity": null, "electronic_permittivity": 2.87, "ionic_permittivity": null, "refractive_index": 1.69, "principal_refractive_indices": [1.677, 1.677, 1.73], "birefringence": 0.053, "reflectance_below_the_gap": 0.066, "electronic_polarisability_Å3_per_formula_unit": 14.6, "static_permittivity_tensor": null, "electronic_permittivity_tensor": [[2.81, 0, 0], [0, 2.81, 0], [0, 0, 2.99]], "born_charges_e": [{"site": "Ba", "mean": 2.73, "tensor": [[2.88, 0.01, 0], [-0.01, 2.88, 0], [0, 0, 2.44]]}, {"site": "In1", "mean": 1.85, "tensor": [[2.41, -0.1, 0], [0.1, 2.41, 0], [0, 0, 0.73]]}, {"site": "In2", "mean": 1.78, "tensor": [[2.0, 0.11, 0], [-0.11, 2.0, 0], [0, 0, 1.33]]}, {"site": "Mo", "mean": 3.35, "tensor": [[3.57, -0.01, 0], [0.01, 3.57, 0], [0, 0, 2.89]]}, {"site": "F1", "mean": -1.31, "tensor": [[-1.17, -0.26, 0.03], [-0.26, -1.68, -0.51], [0.01, -0.7, -1.06]]}, {"site": "F2", "mean": -1.32, "tensor": [[-1.8, 0.24, 0.53], [0.25, -1.11, -0.27], [0.63, -0.34, -1.06]]}], "infrared_active_frequencies_cm-1": [-28, 26, 43, 58, 69, 80, 106, 113, 150, 159, 188, 203, 237, 271, 398, 398, 417, 497], "permittivity_that_each_adds": null, "other_optical_frequencies_cm-1": [55, 61, 98, 125, 136, 165, 185, 207, 208, 220, 265, 275, 412, 437, 452, 499], "highest_polar_longitudinal_frequency_cm-1": 508}, "structure": {"cell": {"a": 6.639, "c": 8.344}, "sites": [["Ba", "2d", "1/3", "2/3", 0.1918], ["In", "1a", 0, 0, 0], ["In", "1b", 0, 0, 0.5], ["Mo", "2d", "1/3", "2/3", 0.749], ["F", "6g", 0.0422, 0.3982, 0.6405], ["F", "6g", 0.0895, 0.6812, 0.8955]], "relaxed_in": "r²SCAN+U (U = 2.7 eV on Mo)", "starting_structure": "a calculated one from the Alexandria database"}, "ground_state": {"method": "r²SCAN+U", "program": "dft", "energy_above_hull_meV_per_atom": 111, "magnetic_order": "antiferromagnetic", "kind_of_order_is_decided_in_this_method": false}, "notes_on_the_results": {"notes": ["The static permittivity is too unsure to count as a result. A vibration at Γ is imaginary, at 28i cm⁻¹, so in r²SCAN+U the crystal would distort, unless zero-point motion or heat holds it. The ions' response holds only at a minimum. Moving the atoms along the vibration at 28i cm⁻¹ would lower the space group to P3. From the electrons and the real vibrations alone, the static permittivity would be 32.2 in the plane of a and b and 9.94 along c, with a mean of 24.8.", "The lowest optical vibration's kinetic energy is 60% In and 36% F, and the highest one's 96% F.", "By site, the lowest vibration's kinetic energy is 58% In1, 20% F2 and 16% F1.", "The structure's symmetry forbids piezoelectricity.", "For comparison, the crystal was relaxed again and calculated wholly in PBEsol, with a U of 4.38 eV on Mo. Its volume there is 0.6% larger. Its gap on the k-mesh is then 2.65 eV. That gives a mean electronic permittivity of 3.02 and no firm static one, with the lowest vibration at 19i cm⁻¹. That relaxation, and any run in PBEsol with phonons or Berry phases, count in this record's times, but not in its values.", "The remaining notes are on the crystal's structure and ground state.", "The crystal's relaxation began in space group P-31c with 18 atoms in the primitive cell, and didn't keep that symmetry.", "The lowest calculated mixture of competing phases rests on the fitted energy of Mo, with which that metal's compounds are usually off by 0.1 eV for each of its atoms, and seldom by over 0.3. Alloys and other metal-rich compounds of Mo are left out in r²SCAN+U, and one of them might lower the mixture.", "The magnetic order is undecided, since the lowest states are too close to rank with confidence.", "The gap depends on the order: in r²SCAN+U and on the same k-points, another state, with a net moment of 3.0 μB per formula unit, has a gap that is 0.16 eV narrower."]}, "run_times": {"this_property": ["r²SCAN+U finite-difference Γ-point phonons with their ground state (18 atoms, 4×4×4 k-mesh, spin-polarised): 6.5 min on 16 vCPUs (Intel Xeon).", "r²SCAN+U single point with Berry-phase polarisation, 19 runs (18 atoms, 100 k-points, spin-polarised): 25 to 80 s each on 16 vCPUs (Intel Xeon), summing to 13 min.", "HSE06 single point (18 atoms, 18 k-points, spin-polarised): 76 s on 16 vCPUs (Intel Xeon).", "HSE06 DFPT permittivity and Born charges with their ground state (18 atoms, 18 k-points, further k-points of its own for the field's response, spin-polarised): 4.2 min on 32 vCPUs (Intel Xeon).", "PBEsol+U single point, 2 runs (spin-polarised): 10 s (18 atoms, 150 k-points) and 15 s (36 atoms, 32 k-points) on 16 vCPUs (AMD EPYC).", "PBEsol+U relaxation, 2 runs (36 atoms, spin-polarised): 31 s (75 k-points, 2 steps) and 35 s (32 k-points, 8 steps) on 16 vCPUs (AMD EPYC).", "PBEsol+U single point with band energies, 3 runs (18 atoms, 150 k-points, spin-polarised): from 20 s (bands at 10 k-points) to 23 s (bands at 39 k-points) on 16 vCPUs (AMD EPYC), summing to 63 s.", "PBEsol+U DFPT Γ-point phonons, permittivity and Born charges with their ground state (18 atoms, 4×4×4 k-mesh, further k-points of its own for the field's response, spin-polarised): 2.8 min on 16 vCPUs (Intel Xeon).", "Together these used 9.2 vCPU-hours."]}}